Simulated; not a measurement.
{"formula": "Gd3GaS6", "space_group": "Cmc2_1", "property": "altermagnetism and spin splitting", "method": {"name": "r²SCAN", "program": "dft", "known_error": "Its classing of a given order agreed with a second analysis for all 137 antiferromagnets in our tests, and r²SCAN overstated the largest splitting by 40% in the one metal that we set against photoemission (Yang et al., arXiv:2405.12575)."}, "notes": ["These values belong to the calculated collinear order, which may well not be the real one, and another order would have others.", "The remaining notes are on the crystal's structure and ground state.", "The gap in r²SCAN is typically 20 to 30% too narrow, by our tests.", "r²SCAN can choose the wrong magnetic order, or give one to a crystal that really has none."], "caution": "Some of these results are doubtful; see the notes after them.", "values": {"is_altermagnet": true, "largest_spin_moment_within_a_sphere_μB": 6.97, "wave_type": "d", "mean_splitting_in_the_top_1_eV_of_filled_states_eV": 0.009, "mean_splitting_in_the_bottom_1_eV_of_empty_states_eV": 0.006, "largest_splitting_in_those_filled_states_eV": 0.055, "is_clearly_below_other_sorts_of_order": false, "best_other_order_less_best_altermagnet_meV_per_magnetic_atom": 0.0}, "structure": {"cell": {"a": 10.787, "b": 13.399, "c": 6.504}, "sites": [["Gd", "4a", 0, 0.0995, 0], ["Gd", "8b", 0.1849, 0.4001, 0.085], ["Ga", "4a", 0, 0.3003, 0.624], ["S", "4a", 0, 0.283, 0.2774], ["S", "4a", 0, 0.459, 0.7652], ["S", "8b", 0.1622, 0.0284, 0.292], ["S", "8b", 0.1643, 0.2344, 0.798]], "relaxed_in": "r²SCAN", "starting_structure": "a guess, made by putting other elements into another crystal's structure, and relaxing or resizing it with learned potentials"}, "ground_state": {"method": "r²SCAN", "program": "dft", "energy_above_hull_meV_per_atom": 0, "magnetic_order": "antiferromagnetic", "kind_of_order_is_decided_in_this_method": false}, "notes_on_the_results": {"notes": ["In the calculated order, spins are parallel out to 3.99 Å, and opposed in all of the Gd1–Gd1 pairs at 4.21 Å and in all of the Gd2–Gd2 pairs at 4.21 Å. An element's sites are numbered as they come in the structure. The real crystal's pattern can be another.", "It is an altermagnet, of d-wave type. No translation or inversion takes one spin's atoms to the other's, but a twofold screw rotation does. So the two spins' bands are split, with a sign that changes across two surfaces through Γ. Of the orders that were searched, the best that isn't an altermagnet lies within 0.5 meV per Gd of it, which is too close to rank. That compares the best order of each sort on the structure and k-points of the search's rougher runs, and so leaves out what each gains by relaxing. An order that alternates from cell to cell is no altermagnet. For each of the 5 distinct ways to double the cell, the one that is most like this order was also run, with no atom moved from this order's own relaxed structure. The lowest of those, which alternates across the (010) planes, lies within 0.5 meV per Gd of it, which is too close to rank. The energy that is given for the best other order counts the lowest of the doubled cells too.", "The splittings leave out spin–orbit coupling, and are between each band and the same band of the other spin at its k-point. A mean splitting is over a mesh of 251 k-points that is skewed to keep off the planes where symmetry allows no splitting. The largest splitting found in the top 1 eV of the filled states is 0.055 eV, between −0.81 and −0.75 eV from the valence top, at a point near k = (0.25, 0.63, 0.36). Bands are paired in order of energy, which understates a splitting where they cross. Here k is in the reciprocal axes of the conventional cell.", "The remaining notes are on the crystal's structure and ground state.", "The magnetic order is undecided, since the lowest states are too close to rank with confidence.", "The gap depends on the order: in r²SCAN and on the same k-points, another state, with a net moment of 7.0 μB per formula unit, has a gap that is 0.06 eV narrower."]}, "run_times": {"this_property": ["r²SCAN single point with band energies (20 atoms, 90 k-points, bands at 125 k-points, spin-polarised): 2.4 min on 16 vCPUs (Intel Xeon).", "r²SCAN single point, 6 runs (spin-polarised): from 36 s to 74 s (both of those: 40 atoms, 32 k-points) on 16 vCPUs (Intel Xeon), summing to 5.0 min.", "Together these used 2.0 vCPU-hours."]}}